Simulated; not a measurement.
{"formula": "HfZrPd2", "space_group": "Amm2", "property": "Bader charges", "method": {"name": "r²SCAN, with Bader's analysis of the density", "program": "our DFT code", "known_error": "In our tests on over 100 crystals, our DFT code's and VASP's mean charges of an element differed by 0.01 e in the median, and by about 0.3 e at most, in perchlorates, where our DFT code's match a calculation with all the electrons."}, "notes": ["A Bader charge is not an oxidation state: in a salt it's usually smaller, and in an alloy it also counts how the atoms share the space.", "Our own script averages the atoms' charges, and gives any maximum of the density on a bond between two like atoms of a non-metal or metalloid to those atoms.", "Electrons between the atoms, as in an electride, count as an atom's unless the density has a maximum there.", "The values leave out spin–orbit coupling."], "structure": {"cell": {"a": 4.345, "b": 3.331, "c": 10.359}, "sites": [["Hf", "2a", 0, 0, 0], ["Zr", "2b", 0.5, 0, 0.2827], ["Pd", "2a", 0, 0, 0.73], ["Pd", "2b", 0.5, 0, 0.5516]], "relaxed_in": "r²SCAN", "starting_structure": "a calculated one from the Open Quantum Materials Database"}, "values": {"mean_charges_e": {"Hf": 1.64, "Zr": 1.63, "Pd": -1.64}, "mean_basin_volumes_Å3": {"Hf": 14.6, "Zr": 14.3, "Pd": 23.0}}, "ground_state": {"method": "r²SCAN", "program": "our DFT code", "energy_above_hull_meV_per_atom": 0, "magnetic_order": "none"}, "run_times": {"this_property": ["Our DFT code, r²SCAN single point with Bader charges (4 atoms, 3,000 k-points): 57 s on 4 vCPUs (AMD EPYC)."]}}